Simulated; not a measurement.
{"material": "amorphous SiO₂/largely crystalline HfO₂ with an oxide layer of 50% B and 50% Bi", "family": "dipole layers between amorphous silica and largely crystalline hafnia", "design": {"dopant": "Bi", "codopant": "B", "share": 50}, "added_cations_1e14_per_cm2": {"B": 3.63, "Bi": 3.63}, "method": "Learned potentials made this structure. NEP89 quenched the two films, and PET-MAD relaxed them, and then, with every mass set to 25 u, melted the middle of the stack at 5000 K, held it at 3200 K for 4.5 ps, cooled it to 1400 K in 9 ps and then to 100 K, and relaxed it. r²SCAN at 500 eV (PAW, Γ point, dipole correction) then relaxed it for up to 12 steps, towards 0.12 eV/Å. Atoms tagged 0 stayed where the potentials put them, and those tagged 2 moved as one body. The undoped stacks' and crystalline oxides' values were calculated beforehand in the DFT code, with the same PAW files. A threshold shift is the vacuum step of a blank, which is the same stack with a layer of HfO₂, less this stack's.", "check_against_measurements": "This method missed its check: for six elements, differences between mean shifts were 0.32 V off, where 0.25 was allowed and predicting no change gives 0.44. That supports a large change's direction, and not its size. The other quantities are unchecked. No measured shift was compared for B. No measured shift was compared for Bi.", "limits": "There is no silicon channel, gate metal or fixed charge, and the layer was put at the interface by hand. The potentials have no explicit long-range electrostatics. PET-MAD's energies favour large dipoles more than r²SCAN's do, so it probably exaggerates differences between layers. The slab's free faces can set its gap. The melt's height is fixed by an assumed volume for each oxide, which the added thickness mostly repeats.", "note": "This is one small glass. Its step scatters from glass to glass by 0.6 to 1.2 V, depending on the layer, so only the mean of many is a prediction. A state's shares are as the DFT code divides it among the atoms, and another division would give other shares.", "zero_of_the_shifts": "The blank only adds HfO₂ to HfO₂, which should shift nothing, yet its vacuum step lies 0.26 ± 0.05 V from that of the stack with no layer, for an unknown cause. So the zero of these shifts is unsure by about that much, and those from the blank were mostly more negative than the measured ones.", "threshold_shift_of_all_cells_V": {"mean": -0.601, "standard_error": 0.066, "cells": 128, "mean_from_the_stack_with_no_layer": -0.336}, "r2SCAN": {"vacuum_step_hafnia_less_silica_eV": -1.852, "slab_gap_eV": 3.913, "highest_filled_state_shares": {"O": 0.88, "Si": 0.01, "Hf": 0.03, "Bi": 0.09, "B": 0.0}, "lowest_empty_state_shares": {"O": 0.45, "Si": 0.01, "Hf": 0.09, "Bi": 0.44, "B": 0.01}, "threshold_shift_V": 0.43, "largest_force_left_eV_per_angstrom": 0.119, "dopants": {"B": {"effective_coordination_number": 2.96, "oxygen_bond_angstrom": 1.369, "share_of_its_oxygens_on_Si": 0.42, "share_of_its_oxygens_on_Hf": 0.25}, "Bi": {"effective_coordination_number": 3.19, "oxygen_bond_angstrom": 2.146, "share_of_its_oxygens_on_Si": 0.33, "share_of_its_oxygens_on_Hf": 0.33}}, "Si_O_Si_bridges": 43, "oxygens_on_one_Si": 10, "O_O_bonds": 0}, "structure_from_the_learned_potentials": {"cell_angstrom": [10.5, 10.5, 29.0], "elements": "O O Si O O O O O O Si Si O Si Si Si O O O Si O O O Si O O O Si Si O O Si O O O Si O Si O O Si O O O O O Si O Si O Si Si O O Si Si Si O O O O O Si O O O O Si Si O O O O Hf Hf O Hf O O Hf O Hf O O Hf Hf O Hf O Hf O O O O O O Hf O O O O O Hf O Hf O O Hf Hf O O Hf O O O O O O O O O Hf O O O O Hf O O Hf Hf Hf O O Hf O Hf Hf O O O O O Hf O Bi O O O O B O O B Bi O Bi O B B O O O O Bi", "tags": "10000100011111010100010000011110100100011101110110011100100100010010101011121212111122212122221111112211112121212221212212112212111122222222112211111111111111111111", "positions_angstrom": [[5.135, 4.6, 10.079], [2.27, 1.735, 8.334], [4.449, 5.534, 6.136], [8.019, 7.15, 5.144], [8.524, 3.012, 6.368], [0.022, 5.25, 10.43], [5.318, 6.712, 5.396], [0.569, 9.319, 8.584], [6.514, 10.289, 7.634], [2.745, 0.686, 9.54], [1.984, 8.942, 11.188], [5.774, 8.627, 9.655], [9.966, 1.882, 12.425], [10.086, 3.064, 15.238], [6.81, 8.898, 8.452], [8.35, 1.983, 12.474], [5.598, 1.404, 5.771], [8.33, 9.044, 9.08], [6.651, 0.181, 6.036], [6.735, 7.722, 7.342], [9.37, 0.597, 7.788], [0.3, 2.31, 16.481], [8.494, 4.187, 7.481], [1.124, 5.967, 8.26], [9.398, 8.479, 6.835], [2.342, 7.92, 7.113], [1.857, 1.486, 6.746], [9.727, 3.851, 10.16], [4.044, 1.185, 10.323], [1.782, 9.601, 15.326], [7.381, 3.152, 11.898], [7.057, 4.287, 8.181], [4.059, 5.62, 12.428], [2.818, 5.676, 6.042], [5.484, 4.293, 8.526], [4.546, 2.881, 18.726], [4.62, 2.615, 6.269], [8.17, 0.663, 5.599], [8.886, 5.684, 7.065], [5.233, 8.77, 11.17], [1.736, 10.49, 10.645], [5.723, 7.54, 12.1], [1.88, 10.378, 6.514], [3.606, 8.823, 11.275], [10.436, 2.633, 11.028], [1.326, 6.04, 9.865], [4.791, 5.529, 7.732], [3.891, 4.688, 11.131], [5.943, 10.07, 11.818], [1.972, 9.331, 7.748], [1.638, 6.504, 6.793], [8.257, 4.033, 10.843], [0.098, 2.535, 13.768], [4.798, 6.841, 13.245], [9.27, 1.555, 6.464], [6.573, 7.714, 5.722], [1.51, 7.574, 10.39], [0.367, 1.914, 6.187], [4.869, 4.063, 5.537], [4.884, 1.224, 13.036], [4.868, 2.918, 7.87], [9.285, 6.987, 6.182], [3.149, 9.836, 8.74], [6.825, 4.045, 13.109], [9.59, 3.572, 8.509], [6.321, 9.27, 5.249], [4.714, 1.954, 11.568], [9.541, 9.507, 8.091], [3.735, 3.222, 11.813], [3.066, 2.214, 5.949], [2.609, 5.161, 10.291], [0.346, 6.641, 5.791], [5.079, 4.542, 19.733], [8.382, 4.588, 19.616], [10.196, 0.526, 20.196], [3.162, 0.748, 22.319], [6.641, 0.474, 20.221], [8.412, 9.84, 21.84], [4.946, 9.518, 19.658], [6.661, 7.435, 23.853], [10.266, 1.852, 18.364], [6.775, 3.295, 19.85], [10.149, 5.799, 20.169], [6.536, 1.828, 18.487], [10.162, 5.996, 22.33], [3.158, 4.621, 23.804], [8.415, 3.331, 23.426], [10.257, 4.68, 15.239], [4.913, 8.582, 23.424], [6.922, 8.545, 19.354], [1.413, 7.112, 22.038], [4.911, 1.866, 22.033], [4.912, 7.114, 22.035], [3.16, 9.872, 23.787], [8.381, 6.133, 18.251], [8.436, 9.873, 19.766], [8.509, 2.69, 15.427], [1.315, 0.383, 18.197], [8.416, 0.693, 18.224], [9.946, 8.554, 19.483], [10.16, 7.434, 23.853], [3.162, 5.995, 22.33], [3.178, 0.453, 20.094], [1.261, 4.455, 19.774], [5.034, 0.416, 18.202], [8.434, 3.298, 17.828], [6.661, 5.998, 22.327], [3.17, 1.451, 18.298], [10.166, 2.181, 23.847], [5.7, 6.207, 14.422], [8.412, 8.585, 23.425], [3.188, 8.413, 19.964], [8.417, 4.59, 21.847], [1.416, 1.865, 22.028], [1.408, 9.837, 21.84], [1.781, 2.815, 18.812], [6.664, 9.877, 23.796], [1.353, 5.629, 18.195], [4.917, 9.838, 21.841], [10.167, 4.624, 23.804], [1.4, 9.535, 19.674], [3.162, 2.178, 23.853], [6.667, 5.804, 20.202], [6.499, 2.554, 16.629], [4.908, 4.588, 21.848], [4.911, 3.331, 23.428], [3.138, 1.02, 16.238], [6.662, 4.624, 23.798], [3.186, 6.947, 18.326], [6.563, 7.141, 17.926], [10.33, 6.969, 18.224], [3.185, 5.476, 20.081], [8.411, 7.114, 22.036], [10.164, 0.746, 22.32], [6.662, 2.184, 23.849], [1.412, 8.581, 23.424], [6.662, 0.749, 22.321], [3.164, 7.432, 23.856], [10.161, 9.875, 23.795], [8.413, 1.865, 22.033], [1.517, 8.169, 18.149], [10.013, 3.3, 19.775], [1.415, 3.33, 23.426], [1.412, 4.586, 21.845], [8.734, 6.138, 15.008], [9.521, 8.975, 13.83], [9.995, 7.245, 16.298], [3.669, 7.828, 13.807], [1.053, 8.837, 12.549], [2.451, 0.057, 15.792], [7.329, 4.71, 16.063], [6.366, 10.218, 14.186], [7.756, 3.285, 16.505], [8.069, 9.785, 15.302], [7.293, 8.004, 16.251], [1.908, 7.407, 14.871], [10.298, 0.317, 12.478], [10.419, 9.559, 12.978], [5.765, 0.143, 13.061], [4.805, 8.22, 18.069], [6.195, 2.393, 11.096], [3.094, 6.761, 16.371], [5.062, 5.702, 18.099], [5.624, 4.153, 14.829]]}, "structure_after_r2SCAN": {"cell_angstrom": [10.5, 10.5, 29.0], "elements": "O O Si O O O O O O Si Si O Si Si Si O O O Si O O O Si O O O Si Si O O Si O O O Si O Si O O Si O O O O O Si O Si O Si Si O O Si Si Si O O O O O Si O O O O Si Si O O O O Hf Hf O Hf O O Hf O Hf O O Hf Hf O Hf O Hf O O O O O O Hf O O O O O Hf O Hf O O Hf Hf O O Hf O O O O O O O O O Hf O O O O Hf O O Hf Hf Hf O O Hf O Hf Hf O O O O O Hf O Bi O O O O B O O B Bi O Bi O B B O O O O Bi", "tags": "10000100011111010100010000011110100100011101110110011100100100010010101011121212111122212122221111112211112121212221212212112212111122222222112211111111111111111111", "positions_angstrom": [[5.163, 4.598, 10.083], [2.27, 1.735, 8.334], [4.449, 5.534, 6.136], [8.019, 7.15, 5.144], [8.524, 3.012, 6.368], [0.07, 5.224, 10.437], [5.318, 6.712, 5.396], [0.569, 9.319, 8.584], [6.514, 10.289, 7.634], [2.778, 0.703, 9.53], [2.025, 8.942, 11.123], [5.714, 8.649, 9.571], [10.068, 1.847, 12.298], [10.485, 3.207, 14.954], [6.81, 8.898, 8.452], [8.465, 2.005, 12.473], [5.598, 1.404, 5.771], [8.328, 9.042, 9.079], [6.651, 0.181, 6.036], [6.735, 7.722, 7.342], [9.37, 0.597, 7.788], [0.745, 2.518, 16.21], [8.494, 4.187, 7.481], [1.124, 5.967, 8.26], [9.398, 8.479, 6.835], [2.342, 7.92, 7.113], [1.857, 1.486, 6.746], [9.756, 3.841, 10.133], [4.07, 1.23, 10.3], [2.16, 9.725, 15.083], [7.446, 3.133, 11.903], [7.057, 4.287, 8.181], [4.213, 5.626, 12.498], [2.818, 5.676, 6.042], [5.484, 4.293, 8.526], [5.003, 2.979, 18.454], [4.62, 2.615, 6.269], [8.17, 0.663, 5.599], [8.886, 5.684, 7.065], [5.252, 8.749, 11.101], [1.781, 10.505, 10.639], [5.874, 7.472, 11.87], [1.88, 10.378, 6.514], [3.63, 8.767, 11.215], [10.478, 2.573, 10.883], [1.356, 6.041, 9.865], [4.791, 5.529, 7.732], [3.959, 4.723, 11.178], [5.937, 10.039, 11.775], [1.972, 9.331, 7.748], [1.638, 6.504, 6.793], [8.3, 4.018, 10.832], [0.387, 2.499, 13.53], [5.072, 6.883, 13.153], [9.27, 1.555, 6.464], [6.573, 7.714, 5.722], [1.495, 7.591, 10.341], [0.367, 1.914, 6.187], [4.869, 4.063, 5.537], [4.868, 1.18, 13.004], [4.868, 2.918, 7.87], [9.285, 6.987, 6.182], [3.149, 9.836, 8.74], [6.888, 4.031, 13.097], [9.59, 3.572, 8.509], [6.321, 9.27, 5.249], [4.742, 1.967, 11.568], [9.541, 9.507, 8.091], [3.783, 3.248, 11.827], [3.066, 2.214, 5.949], [2.665, 5.243, 10.372], [0.346, 6.641, 5.791], [5.52, 4.648, 19.434], [8.847, 4.695, 19.329], [10.644, 0.662, 19.896], [3.62, 0.88, 22.015], [7.095, 0.619, 19.926], [8.87, 9.972, 21.536], [5.392, 9.638, 19.365], [7.118, 7.567, 23.549], [10.71, 1.987, 18.061], [7.221, 3.429, 19.579], [10.613, 5.923, 19.888], [6.973, 1.949, 18.223], [10.619, 6.128, 22.026], [3.616, 4.753, 23.5], [8.873, 3.463, 23.122], [10.663, 4.816, 14.827], [5.371, 8.714, 23.12], [7.369, 8.682, 19.098], [1.871, 7.244, 21.734], [5.368, 1.998, 21.729], [5.37, 7.246, 21.731], [3.617, 10.004, 23.483], [8.855, 6.243, 18.001], [8.886, 9.999, 19.466], [8.917, 2.867, 15.199], [1.759, 0.502, 17.884], [8.86, 0.812, 17.918], [10.394, 8.691, 19.189], [10.618, 7.566, 23.549], [3.62, 6.127, 22.026], [3.625, 0.59, 19.789], [1.723, 4.569, 19.478], [5.485, 0.52, 17.895], [8.874, 3.426, 17.578], [7.119, 6.13, 22.023], [3.613, 1.569, 17.991], [10.623, 2.313, 23.543], [6.064, 6.345, 14.295], [8.87, 8.717, 23.121], [3.626, 8.558, 19.677], [8.875, 4.722, 21.543], [1.874, 1.997, 21.724], [1.865, 9.969, 21.536], [2.246, 2.934, 18.521], [7.122, 10.009, 23.492], [1.779, 5.732, 17.908], [5.375, 9.97, 21.537], [10.624, 4.756, 23.5], [1.842, 9.669, 19.372], [3.62, 2.31, 23.549], [7.096, 5.952, 19.871], [6.912, 2.721, 16.383], [5.365, 4.72, 21.544], [5.369, 3.463, 23.124], [3.553, 1.148, 15.934], [7.12, 4.756, 23.494], [3.628, 7.057, 18.044], [7.012, 7.197, 17.734], [10.778, 7.085, 17.959], [3.642, 5.607, 19.785], [8.868, 7.246, 21.732], [10.622, 0.878, 22.016], [7.12, 2.316, 23.545], [1.87, 8.713, 23.12], [7.12, 0.881, 22.017], [3.622, 7.564, 23.552], [10.619, 10.007, 23.491], [8.871, 1.997, 21.729], [1.968, 8.284, 17.863], [10.482, 3.426, 19.487], [1.872, 3.462, 23.122], [1.87, 4.718, 21.541], [9.096, 6.289, 14.751], [9.586, 8.956, 13.738], [10.442, 7.307, 16.04], [4.042, 7.988, 13.693], [1.128, 8.835, 12.503], [2.842, 0.188, 15.508], [7.738, 4.88, 15.883], [6.413, 10.2, 14.121], [8.177, 3.458, 16.258], [8.206, 9.926, 15.127], [7.722, 8.071, 16.062], [2.256, 7.511, 14.672], [10.288, 0.265, 12.342], [10.475, 9.536, 12.88], [5.763, 0.111, 13.016], [5.264, 8.292, 17.826], [6.247, 2.364, 11.126], [3.493, 6.796, 16.118], [5.507, 5.76, 17.775], [5.86, 4.336, 14.883]]}, "run_times": ["melt and quench of 2 cells with the learned potential PET-MAD, 64 runs (164 atoms): 2,165 to 8,249 s each on 4 vCPUs (AMD EPYC, Intel Xeon).", "r²SCAN relaxation, 128 runs (164 atoms): 113 to 926 s each on 16 vCPUs (AMD EPYC, Intel Xeon).", "HSE06 single point, 4 runs (164 atoms): 850 to 1,168 s each on 16 vCPUs (Intel Xeon)."]}